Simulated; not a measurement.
{"formula": "C7H9Br4NTi", "space_group": "Aea2", "property": "effective masses", "method": {"name": "r²SCAN+rVV10 without spin–orbit coupling or phonons, as the bare bands' conductivity masses, averaged over each edge's carriers at 300 K", "program": "The DFT code and BoltzTraP2 26.3.1"}, "notes": ["A carrier's mass is the harmonic mean over directions.", "The distance to the next band is the least at one k-point, among the states within 0.1 eV of the edge.", "A density-of-states mass gives the effective density of states at 300 K, and can lie under the conductivity mass where a band isn't parabolic.", "Values are capped at 50 mₑ. A heavier mass is only rough, and the interpolation's noise can make it far too light.", "Coordinates of k are in the reciprocal axes of the conventional cell.", "The remaining notes are on the crystal's structure and ground state.", "In a crystal of molecules, the gap in r²SCAN+rVV10 was typically 35 to 45% narrower than by G₀W₀ in our tests."], "values": {"electron_mass_mₑ": 28, "electron_masses_by_direction_mₑ": {"along a": 16, "along b": 38, "along c": "over 50"}, "electron_density_of_states_mass_mₑ": 16, "effective_density_of_conduction_states_at_300_K_per_cm3": 1.6e+21, "conduction_bottom_at": "zone-boundary point k = (0, 1, 0)", "distance_to_the_next_conduction_band_eV": 0.0, "hole_mass_mₑ": 12, "hole_masses_by_direction_mₑ": {"along b": 6.5, "along c": 15, "along a": "over 50"}, "hole_density_of_states_mass_mₑ": 9.8, "effective_density_of_valence_states_at_300_K_per_cm3": 7.7e+20, "valence_top_at": "Γ", "distance_to_the_next_valence_band_eV": 0.0}, "structure": {"cell": {"a": 10.966, "b": 11.601, "c": 9.777}, "sites": [["N", "4a", 0, 0, 0], ["H", "4a", 0, 0, 0.3927], ["H", "8b", 0.0542, 0.2197, 0.9175], ["H", "8b", 0.1052, 0.1565, 0.262], ["H", "8b", 0.1574, 0.2427, 0.0531], ["H", "8b", 0.1921, 0.1408, 0.9244], ["Ti", "4a", 0, 0, 0.7779], ["C", "4a", 0, 0, 0.2819], ["C", "8b", 0.0572, 0.0856, 0.0682], ["C", "8b", 0.0584, 0.0869, 0.2101], ["C", "8b", 0.1185, 0.1772, 0.9864], ["Br", "8b", 0.0946, 0.133, 0.6283], ["Br", "8b", 0.1852, 0.3869, 0.3175]], "relaxed_in": "r²SCAN+rVV10", "starting_structure": "a measured one from the Crystallography Open Database"}, "ground_state": {"method": "r²SCAN+rVV10", "program": "dft", "energy_above_hull_meV_per_atom": 111, "magnetic_order": "none"}, "notes_on_the_results": {"notes": ["Electrons, whose edge lies at the zone-boundary point k = (0, 1, 0): 15.8 mₑ along a, 37.5 along b and 60 along c, with a harmonic mean of 28.1. Their density-of-states mass, with all bands and valleys, is 16.2 mₑ. At the edge's own wavevector, the next band lies 0.10 eV higher. Among the states within 0.1 eV of the edge, that vertical distance falls to zero.", "Holes, whose edge lies at Γ: 6.45 mₑ along b, 14.7 along c and 54 along a, with a harmonic mean of 12.4. Their density-of-states mass, with all bands and valleys, is 9.77 mₑ. At the edge's own wavevector, the next band lies 0.07 eV lower. Among the states within 0.1 eV of the edge, that vertical distance falls to zero.", "The remaining notes are on the crystal's structure and ground state.", "The crystal's relaxation began in space group C2 with 44 atoms in the primitive cell, and ended within 0.03 Å of the higher symmetry of space group Aea2."], "on_the_method": {"known_error": "We have no test on crystals of molecules or on bands as narrow as its electrons' and holes', whose masses depend strongly on the functional, and whose real carriers often hop as small polarons."}}, "run_times": {"this_property": ["r²SCAN+rVV10 single point with band energies, 4 runs (44 atoms, 18 k-points): from 15 s (bands at 30 k-points) to 2.4 min (bands at 320 k-points) on 16 vCPUs, summing to 5.3 min.", "BoltzTraP2, band interpolation and Boltzmann transport (44 atoms, 16 bands, 170 irreducible k-points): 4 s on 4 vCPUs (AMD EPYC).", "Together these used 86 vCPU-minutes."]}}